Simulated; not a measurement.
{"formula": "ScAu2Al", "space_group": "Fm-3m", "property": "phonon-limited electrical resistivity", "method": {"name": "Harmonic phonons and their coupling to the electrons by linear response in r²SCAN, without spin–orbit coupling, and then the Boltzmann equation, whose result our own script scales to the converged plasma energy", "program": "dft", "known_error": "In our tests it gave 0.35 to 1.6 times the measured resistivities of 37 compounds, and typically 0.85 times."}, "notes": ["The mesh of phonons stands for a supercell 14 Å wide. The electrons' smearing of 0.4 eV, with which the phonons were calculated, can hide a weak charge-density wave. For the sums over the Fermi surface, the phonons and their coupling were interpolated onto a much denser mesh.", "In our tests on 20 superconductors, λ in r²SCAN was typically 1.5 times the value inferred from experiment."], "caution": "Some of these results are doubtful; see the notes after them.", "values": {"resistivity_300K_microohm_cm": 40, "resistivity_rise_300K_percent_per_K": 0.34, "resistivity_77K_microohm_cm": 9.3, "resistivity_of_8nm_wire_along_best_of_three_axes_300K_microohm_cm": 49, "current_weighted_mean_free_path_300K_nm": 2.9, "drude_lifetime_300K_fs": 3.1, "electronic_thermal_conductivity_by_wiedemann_franz_300K_W_per_m_K": 18, "plasma_energy_eV": 6.3, "root_mean_square_fermi_speed_1e6_m_per_s": 0.75, "states_of_both_spins_at_fermi_level_per_eV_per_atom": 0.47, "electron_phonon_coupling_lambda": 1.37, "transport_electron_phonon_coupling": 1.43, "phonon_energy_below_which_half_of_the_transport_coupling_lies_meV": 3.7, "phonon_energy_below_which_half_of_the_resistivity_at_77K_lies_meV": 3.5}, "measured": ["Measured: electron–phonon coupling constant 0.77 (by McMillan's formula, inverted McMillan formula from Tc and the Debye temperature)."], "structure": {"cell": {"a": 6.549}, "sites": [["Sc", "4a", 0, 0, 0], ["Au", "8c", 0.25, 0.25, 0.25], ["Al", "4b", 0.5, 0.5, 0.5]], "relaxed_in": "r²SCAN", "starting_structure": "a calculated one from the Materials Project"}, "ground_state": {"method": "r²SCAN", "program": "dft", "energy_above_hull_meV_per_atom": 30, "magnetic_order": "none"}, "notes_on_the_results": {"notes": ["The density of states is averaged over much less than 0.1 eV, and a mean over that range differs from it.", "Half of λ_tr comes from phonons under 3.7 meV. Phonons this soft may be real, or too soft. In our test, r²SCAN gave Cd such phonons, and two to three times its measured resistivity.", "In μΩ cm, the resistivity is 1207 times the transport coupling, λ_tr, over the square of the plasma energy in eV, times 0.99 for how fully 300 K excites the phonons, and times 0.92 for the rest: the current favours the states that scatter least, and the bands change within kT of the Fermi level. The rise with temperature and the value at 77 K are by Ziman's formula, which at 77 K lay 10 to 80% above the full Boltzmann equation in our tests.", "The mean free path is so short that a real crystal's resistivity would begin to saturate, below the value given. The wire is a square one along an edge of the cubic cell, whose walls scatter every electron diffusely. Wires in other directions may differ: in our two tests on cubic metals, they gave up to 7% more in NiAl, and about twice as much in ReO₃.", "The mean free path isn't scaled to the converged plasma energy, and its convergence with the mesh for the Fermi surface wasn't checked. With an eighth of the points on the mesh for the Fermi surface, the resistivity comes out within 1%, and the wire's differs by under 1%. The full mesh's density of states is within 3% of the converged one. The phonons' own mesh wasn't refined. The phonons were calculated directly at none of the wavevectors that would double the primitive cell, so an instability there could be missed.", "Its λ is over 1.3, and one so large is often overstated. In our test, three compounds with one got about two to four times the λ that measurements give. The resistivity rises with λ. Spin–orbit coupling is left out, which may matter with Au."]}, "run_times": {"this_property": ["r²SCAN single point (4 atoms, 5×5×5 k-mesh): 3 s on 4 vCPUs (Intel Xeon).", "r²SCAN relaxation, 2 runs (4 atoms, 2 steps): 8 s (8×8×8 k-mesh) and 13 s (14×14×14 k-mesh) on 4 vCPUs.", "r²SCAN DFPT electron–phonon coupling with its ground state, Boltzmann resistivity and Eliashberg equations (4 atoms, 9×9×9 k-mesh, 3×3×3 q-mesh, 22×22×22 fine k- and q-mesh): 6.3 min on 16 vCPUs (AMD EPYC).", "Together these used 1.7 vCPU-hours."]}}